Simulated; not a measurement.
{"material": "amorphous Hf₄₈Sr₂₂Al₂₀Ba₁₀ oxide", "nominal_atomic_percent": {"Al": 7.75, "Ba": 3.88, "Hf": 18.6, "O": 61.24, "Sr": 8.53}, "how_its_cells_were_made": "The learned potential PET-MAD-S 1.6 cooled 6 melts of about 102 atoms (starting temperature 4400 to 4500 K) at 96 to 99 K/ps, with its pressure corrected to DFT's, to 45% of their starting temperature, and then to 300 K in a few ps. VASP, in r²SCAN+rVV10 without spin, then relaxed each glass's atoms and volume at 0 K. Springs kept the hot anions from pairing. So fast a quench leaves more disorder than a real glass has, and the composition may really crystallise or unmix.", "cells": 6, "density": {"method": "The volume that VASP's r²SCAN+rVV10 gave after the learned potential's quench.", "known_error": "It was 4% from the measured density (root mean square) in 45 oxide glasses and dense films.", "g_per_cm3": 6.6}, "thermal_conductivity": {"method": "Calculated by the harmonic theory of Allen and Feldman, in r²SCAN+rVV10 without spin, by our plane-wave PAW DFT code. That relaxed each cell's atoms again at its volume, to 0.003 eV/Å, and found its force constants by perturbation theory, at 500 eV and Γ. They were interpolated to 4×4×4 wavevectors, with the long-ranged forces of the Born charges. A mode's diffusivity sums its couplings to the others by the heat flux, and we gave that sum's delta function a Gaussian's standard deviation of 1 to 1.1 meV, which is four spacings of the lower half of the modes. The modes have Bose–Einstein statistics, and the structure is frozen at every temperature. Anharmonicity, the long free paths of sound waves, any electrons' heat and a film's interfaces are left out.", "known_error": "It usually reads low, and it failed its check on films. For about 55 bulk oxide glasses at room temperature, it gave a median 0.8 of the measured value, and 0.65 to 1.1 for eight in ten. About a quarter of those were measured as diffusivities, which we multiplied by our own heat capacities. For 19 oxide and nitride films the median was 0.8 too, but that range was 0.5 to 1.6, and it predicted the changes between one laboratory's films no better than assuming none. In–Zn and In–Ga–Zn oxides read 0.45 to 0.75, and no oxide of Hf or Zr could be checked. Other temperatures are nearly unchecked, and the cold values can be much lower still, as Si₃N₄'s was at 100 K.", "numerical_tests": "In tests on three to fourteen oxide cells each, other k-points, a higher cutoff or HSE06 moved the value at 300 K by under 2%. Twice the atoms moved Al₂O₃'s by 2%, and SiO₂'s by −1 ± 8%. VASP's force constants, with our own sum, agreed within 3% in two cells.", "at_300_k_w_per_m_k": 0.634, "its_standard_error_over_the_cells": 0.01, "by_cell_at_300_k_w_per_m_k": {"1": 0.585, "2": 0.617, "3": 0.668, "4": 0.632, "5": 0.648, "6": 0.654}, "thermal_diffusivity_at_300_k_mm2_per_s": 0.291, "by_temperature_w_per_m_k": {"100 K": 0.341, "150 K": 0.451, "200 K": 0.533, "250 K": 0.592, "300 K": 0.634, "400 K": 0.687, "500 K": 0.717, "600 K": 0.734}}, "minimum_thermal_conductivity": {"method": "Cahill and Pohl's formula, for comparison, with the speeds of sound from Voigt's averages of VASP's r²SCAN+rVV10 elastic constants. For those a learned potential proposed how the ions follow a strain.", "known_error": "For about 75 oxides and nitrides, the value at 300 K was a median 1.0 times the measured one, and 0.7 to 1.6 for eight in ten. Such cells' Young's moduli average about a fifth under the measured ones, so the speeds are probably a tenth low.", "longitudinal_and_transverse_speeds_km_per_s": [4.4, 2.29], "at_300_k_w_per_m_k": 0.77, "at_high_temperature_w_per_m_k": 0.84}, "thermodynamics": {"method": "Our harmonic sums over the same r²SCAN+rVV10 modes of our DFT code, at constant volume.", "known_error": "They weren't checked against measurements. They leave out anharmonicity, expansion, the glass transition and the configurational entropy.", "heat_capacity_j_per_g_k": {"100 K": 0.151, "150 K": 0.216, "200 K": 0.266, "250 K": 0.303, "300 K": 0.33, "400 K": 0.366, "500 K": 0.386, "600 K": 0.399}, "vibrational_entropy_at_300_k_j_per_k_and_mole_of_atoms": 21.9, "zero_point_energy_mev_per_atom": 65.6}, "vibrations": {"method": "Our sums over the same harmonic r²SCAN+rVV10 modes and Allen–Feldman diffusivities of our DFT code, with the cells pooled. A participation ratio is 1 where all atoms share a mode's energy equally.", "known_error": "They weren't checked against measurements. In four cells of various glasses, VASP's wavenumbers agreed within about 5 cm⁻¹ (root mean square). So small a cell describes the lowest band poorly, and overstates a localised mode's participation ratio.", "columns": ["per cent of the modes", "their mean diffusivity in mm²/s", "per cent of the conductivity at 300 K", "their mean participation ratio at Γ", "per cent of the infrared intensity at Γ, by the Born charges of every cell"], "by_wavenumber_per_cm": {"0 to 50": [2.8, 0.66, 8.3, 0.15, 0.2], "50 to 100": [10.3, 0.41, 18.8, 0.22, 1.3], "100 to 150": [10.9, 0.325, 15.4, 0.26, 2.0], "150 to 200": [9.0, 0.262, 10.0, 0.32, 3.2], "200 to 250": [7.6, 0.225, 7.0, 0.35, 5.6], "250 to 300": [7.0, 0.242, 6.6, 0.34, 8.6], "300 to 350": [7.1, 0.245, 6.4, 0.33, 10.7], "350 to 400": [6.3, 0.259, 5.7, 0.31, 10.5], "400 to 450": [6.2, 0.255, 5.1, 0.28, 8.9], "450 to 500": [5.9, 0.241, 4.2, 0.26, 9.5], "500 to 550": [5.7, 0.252, 3.9, 0.25, 9.4], "550 to 600": [4.5, 0.262, 2.9, 0.24, 7.9], "600 to 650": [3.8, 0.252, 2.1, 0.21, 5.7], "650 to 700": [3.2, 0.236, 1.5, 0.21, 3.9], "700 to 750": [3.1, 0.172, 0.9, 0.17, 3.7], "750 to 800": [2.8, 0.132, 0.6, 0.13, 2.9], "800 to 850": [2.2, 0.122, 0.4, 0.1, 3.4], "850 to 900": [1.0, 0.102, 0.1, 0.06, 1.8], "900 to 950": [0.4, 0.053, 0.0, 0.03, 0.7], "950 to 1000": [0.1, 0.014, 0.0, 0.02, 0.1]}}, "dielectric_response": {"method": "Perturbation theory in r²SCAN+rVV10 by our DFT code, on a shifted 2×2×2 mesh, with the ions' part from the harmonic modes at Γ. One soft mode can dominate that part in a cell, so these are medians over every cell.", "known_error": "These weren't themselves checked against measurements. In 356 oxide cells both constants were a median 2% above those of a method in VASP, whose static constant erred by about 25% against measured oxides. That one was 1.6 to 1.8 times too high for five of nine films with much La or Zr, and only 0.4 to 0.6 of the four highest measured constants, those of Nb₂O₅, SrTa₂O₆, LaLuO₃ and a bismuth borate.", "electronic_dielectric_constant": 3.55, "static_dielectric_constant": 15.0, "mean_born_charges_e": {"Al": 2.73, "Ba": 2.76, "Hf": 4.52, "O": -2.25, "Sr": 2.54}}, "run_times": ["r²SCAN+rVV10 relaxation, perturbation theory with a field and Allen–Feldman sums in our DFT code, 6 runs (101 to 103 atoms): 779 to 899 s each on 16 vCPUs (AMD EPYC)."]}